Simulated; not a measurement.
{"subject": "A step of wet etching: the Sn–O bond of Sn(OH)₃–OSn(OH)₃, attacked in water by F⁻, with 6 further water molecules", "context": "The cluster is a free molecule that stands for one site of SnO₂, with no lattice to hold it. A metal starts with at most four neighbours here, fewer than it has in many solids, and so may react far more easily than its film. Its levels include its uptake of water, which is taken to be fast, so they aren't like for like with a nonmetal's. It can take up only the case's own few waters, which it shares with any second metal, so it may still have too few. The etchant is met in ammonium fluoride and buffered HF. Clusters and etchants are crossed systematically, so this needn't be a workable etch, and one step's rate isn't a film's etch rate.", "cluster_smiles": "[OH][Sn]([OH])([OH])[O:2][Sn:1]([OH])([OH])[OH]", "etchant_smiles": "[F-:3]", "numbered_atoms": "1 is the centre, 2 leaves it, and 3 or an atom like it attacks. Protons on N, O, S and halogens are free to move, so the names are of the starting forms.", "total_charge": -1, "method": {"search": "A learned potential (OrbMol-v2), with a correction for the solvent that we fitted to DFT, searched at random for the complexes, intermediates and saddles, with protons passing directly or by way of the other molecules. It kept only paths on which the named etchant breaks the named bond, though a water may bind the centre too, and which leave the cluster's other bonds whole. So an attack by another of the molecules, on another bond or on a capping group may be faster. It also left out structures with a further bridge to a metal, which can be much lower. Most of that search ran on a quicker network that we taught to copy the potential, which then refined the lowest. A second search tried more of the waters on each metal, and other ways of sharing them and their protons, at the minima and saddles of the likelier paths, and a third did so again at those that then seemed to decide the barrier. DFT converged those that seemed clearly lower, and ωB97M-V chose among them. B3LYP-D4 binds each of a metal's ligands about 10 kJ/mol more weakly than ωB97M-V. That, and its liking for H₃O⁺, were then allowed for in choosing those forms, the paths and the side wells. All structures are closed shells, so no path by way of radicals, or of the solid's own electrons and holes, was searched.", "structures_and_vibrations": "B3LYP-D4 in PySCF, in a C-PCM continuum of water with SMD's radii (but at least 2 Å for metals), then converged the lowest candidates, followed each saddle downhill to both its ends by relaxations in short steps, and gave the vibrations, by differences of its forces. Its basis is def2-SVP on H to F, and def2-TZVP on heavier atoms without the main groups' f functions, with diffuse functions on N, chalcogens and halogens. Every structure, vibration and energy here is from DFT or beyond. ", "energies": "Final energies are single points by PySCF, in the def2-TZVPD basis with density fitting, in SMD's continuum of water at 25 °C, with SMD18's radii for Br and I and at least 2 Å for each metal. Elements past Kr have def2's scalar-relativistic core potentials, and there is no other relativity, no spin–orbit coupling and no counterpoise correction. The second continuum is C-PCM, with 1.2 times the van der Waals radii (1.32 Å for H, and at least 2.4 Å for metals) and no surface tensions. The values in a vacuum are on the same structures. There most ions with two or more negative charges don't bind their last electrons, which only the basis holds in. CCSD(T) is a composite estimate of its basis limit in a vacuum, with ωB97M-V's solvation energy added: Hartree–Fock in quadruple zeta, MP2's correlation extrapolated from triple and quadruple zeta (both by PySCF), and Psi4's DLPNO-CCSD(T) less its local MP2 in triple zeta, with its normal cut-offs, but for a tight one on pairs and looser ones on triples. The bases are jun-cc-pV(n+d)Z for H, B to F and Al to Cl, cc-pwCVnZ for the d block, and aug-cc-pwCVnZ less its highest diffuse shell for the heavier p block, with core potentials from Cu on. The d block's outer cores and the heavier p block's d shells are correlated, and other cores are frozen. On 14 small reactions of ours, the local approximation was 0.014 eV (0.6% of their mean size) from canonical CCSD(T) on average, and at most 0.04 eV (3%), and bound every complex a little too weakly.", "charges_and_bond_orders": "Charges, Wiberg's bond orders (both in intrinsic atomic orbitals) and frontier levels are ωB97M-V's in SMD. Atoms are numbered by their lines in that point's own structure, and angles are in degrees.", "free_energies": "A free energy adds to each method's energy the zero-point and thermal terms of a rigid rotor and harmonic oscillator, with Grimme's free-rotor entropy for soft modes, at 1 mol/L. Each state is the lowest arrangement that was found for it, with no symmetry number or entropy of conformers, so values are for one bond. Changes of conformer and of hydrogen bonds, the moves of protons away from an intermediate's centre or within the reactants' and products' complexes, and a metal's uptake of water are all taken to be fast.", "barriers_and_rates": "The barrier is the largest rise in free energy along the path, from the separate reactants, their complex, or any intermediate that is reached before that rise's top. B3LYP-D4, with estimated thermal terms, judges which minima off the path are so reached. But where such a minimum seemed deep enough to raise the barrier, and its way in lay within about 30 kJ/mol of that top, ωB97M-V at 25 °C settles it for all methods. Every method's barrier is along the path that is lowest by ωB97M-V, which needn't be its own lowest. Rates are Eyring's, with no tunnelling or recrossing. The continuum is that of pure water at 25 °C at every temperature, which is a rough stand-in for a hot or concentrated bath, and its own entropy is counted in the energy. Bringing molecules together costs a gas's entropy here, so a barrier from the separate reactants probably grows too fast with temperature, by roughly 15 kJ/mol in 100 K, and these rates give no reliable activation energy."}, "known_errors": "These calculations missed their check against measurements, in every method. On 31 measured rates of molecules in water, ωB97M-V's barriers are 13 kJ/mol (17%) off on average, which is over a hundredfold in rate. It orders 49 of 53 clearly different pairs of molecules' rates rightly, but its differences are about as far off as the measured ones are large. Against 19 etch rates of Si, Ge and their compounds, each taken as one site's barrier, it's 27 kJ/mol (30%) off, and orders only 16 of 21 clear pairs rightly, so it doesn't predict selectivities. Its 22 activation energies are 30 kJ/mol (51%) too low on average. No molecule tested an oxidation, fluoride's attack on Si, or any bond of Si or Ge but Si–O, and nothing tested HfO₂, ZrO₂, a low-k film or any III–V compound but AlN. For metals, ωB97M-V's barriers are 15 kJ/mol (29%) too low on average for eight exchanges on dissolved Al and Ga. Against nine etch rates of metals' oxides they are 44 (54%) too low, and order only 8 of 14 clear pairs rightly. In our own tests, three new searches in place of the one, with an earlier and less thorough way of following them up, moved 102 barriers by 4 kJ/mol (6%) on average, 13 of them by over 10, and by at most 26. Converging and vibrating the structures again in a triple-zeta basis on every atom moved 21 smaller cases' barriers by 1.2 kJ/mol (1.4%) on average, and by at most 4. The forces leave out the grid's response. Adding it, on a finer grid, moved 34 structures' free energies by 0.3 kJ/mol on average (0.4% of a typical barrier), and by at most 3.", "separate_reactants": {"about": "The zero of every level is the cluster alone at 1 mol/L, and the etchant together with its waters at 1 mol/L, each in the continuum. Its metal has taken up no more water there, so the other levels include any that it then binds. The etchant's waters are arranged as in a further search, for forms with fewer hydrogen bonds, whose softer vibrations lower the free energy. ", "cluster": {"centre": "Sn6", "centre's_charge": 2.04, "centre's_neighbours": [{"atoms": "Sn6–O5", "group": "O(Sn), which leaves", "length_ang": 1.967, "bond_order": 0.71, "charge": -1.03, "hydrogen_bonds_accepted": 0}, {"atoms": "Sn6–O7", "group": "OH", "length_ang": 1.975, "bond_order": 0.72, "charge": -0.91, "hydrogen_bonds_accepted": 0, "angle_from_the_leaving_atom": 105}, {"atoms": "Sn6–O8", "group": "OH", "length_ang": 1.995, "bond_order": 0.66, "charge": -0.9, "hydrogen_bonds_accepted": 1, "angle_from_the_leaving_atom": 103}, {"atoms": "Sn6–O9", "group": "OH", "length_ang": 1.979, "bond_order": 0.71, "charge": -0.91, "hydrogen_bonds_accepted": 0, "angle_from_the_leaving_atom": 114}], "highest_filled_eV": -11.376, "lowest_empty_eV": -0.592}, "etchant_with_its_waters": {"molecules": "F⁻ + 6 H₂O", "highest_filled_eV": -11.14, "imaginary_modes_counted_as_real_per_cm": ["4i"]}}, "mechanism": "binding first: the metal takes a new group, beside its waters or in place of one, and the bond breaks afterwards", "lowest_path_found": [{"point": "the reactants' complex", "molecules": "Sn₂H₁₄O₁₁ + F⁻ + 2 H₂O", "free_energy_at_25_C_kJ_per_mol": {"ωB97M-V": -97.7, "PBE0-D3(BJ)": -84.4, "r²SCAN-D4": -119.0, "LC-ωPBE-D3(BJ)": -91.7, "ωB97M-V in C-PCM": -123.8}, "energy_without_thermal_terms_by_ωB97M-V_kJ_per_mol": -210.6, "centre": "Sn6", "centre's_charge": 1.96, "centre's_neighbours": [{"atoms": "Sn6–O5", "group": "OH(Sn), which leaves", "length_ang": 2.113, "bond_order": 0.42, "charge": -0.85, "hydrogen_bonds_accepted": 0}, {"atoms": "Sn6–O7", "group": "OH", "length_ang": 2.056, "bond_order": 0.53, "charge": -0.9, "hydrogen_bonds_accepted": 1, "angle_from_the_leaving_atom": 86}, {"atoms": "Sn6–O8", "group": "OH", "length_ang": 2.036, "bond_order": 0.59, "charge": -0.93, "hydrogen_bonds_accepted": 1, "angle_from_the_leaving_atom": 168}, {"atoms": "Sn6–O9", "group": "OH₂", "length_ang": 2.209, "bond_order": 0.34, "charge": -0.74, "hydrogen_bonds_accepted": 0, "angle_from_the_leaving_atom": 82}, {"atoms": "Sn6–O14", "group": "OH", "length_ang": 2.027, "bond_order": 0.6, "charge": -0.96, "hydrogen_bonds_accepted": 0, "angle_from_the_leaving_atom": 93}, {"atoms": "Sn6–O15", "group": "OH₂", "length_ang": 2.138, "bond_order": 0.4, "charge": -0.77, "hydrogen_bonds_accepted": 0, "angle_from_the_leaving_atom": 88}], "imaginary_modes_counted_as_real_per_cm": ["32i"]}, {"point": "saddle 1", "what": "Between the two ends of its descents, Sn6–F10 forms.", "unstable_mode_per_cm": "52i", "that_mode_mostly_changes": ["Sn6–F10"], "free_energy_at_25_C_kJ_per_mol": {"ωB97M-V": -64.5, "PBE0-D3(BJ)": -53.1, "r²SCAN-D4": -82.9, "LC-ωPBE-D3(BJ)": -57.8, "ωB97M-V in C-PCM": -94.5}, "energy_without_thermal_terms_by_ωB97M-V_kJ_per_mol": -162.3, "centre": "Sn6", "centre's_charge": 1.95, "centre's_neighbours": [{"atoms": "Sn6–O5", "group": "OH(Sn), which leaves", "length_ang": 2.141, "bond_order": 0.4, "charge": -0.87, "hydrogen_bonds_accepted": 0}, {"atoms": "Sn6–O7", "group": "OH", "length_ang": 2.043, "bond_order": 0.55, "charge": -0.88, "hydrogen_bonds_accepted": 1, "angle_from_the_leaving_atom": 86}, {"atoms": "Sn6–O8", "group": "OH", "length_ang": 2.037, "bond_order": 0.6, "charge": -0.97, "hydrogen_bonds_accepted": 0, "angle_from_the_leaving_atom": 175}, {"atoms": "Sn6–O9", "group": "OH", "length_ang": 1.998, "bond_order": 0.67, "charge": -0.96, "hydrogen_bonds_accepted": 0, "angle_from_the_leaving_atom": 90}, {"atoms": "Sn6–F10", "group": "FH", "length_ang": 3.145, "bond_order": 0.04, "charge": -0.61, "hydrogen_bonds_accepted": 1, "angle_from_the_leaving_atom": 90}, {"atoms": "Sn6–O14", "group": "OH", "length_ang": 2.009, "bond_order": 0.64, "charge": -0.95, "hydrogen_bonds_accepted": 0, "angle_from_the_leaving_atom": 90}]}, {"point": "intermediate 1", "what": "an intermediate with the bond whole, and a new group other than water on the metal", "molecules": "Sn₂H₁₂O₁₀F⁻ + 3 H₂O", "free_energy_at_25_C_kJ_per_mol": {"ωB97M-V": -124.1, "PBE0-D3(BJ)": -106.3, "r²SCAN-D4": -142.6, "LC-ωPBE-D3(BJ)": -113.7, "ωB97M-V in C-PCM": -158.8}, "energy_without_thermal_terms_by_ωB97M-V_kJ_per_mol": -235.4, "centre": "Sn6", "centre's_charge": 1.97, "centre's_neighbours": [{"atoms": "Sn6–O5", "group": "OH(Sn), which leaves", "length_ang": 2.124, "bond_order": 0.42, "charge": -0.86, "hydrogen_bonds_accepted": 0}, {"atoms": "Sn6–O7", "group": "OH", "length_ang": 2.059, "bond_order": 0.52, "charge": -0.91, "hydrogen_bonds_accepted": 1, "angle_from_the_leaving_atom": 86}, {"atoms": "Sn6–O8", "group": "OH", "length_ang": 2.031, "bond_order": 0.6, "charge": -0.97, "hydrogen_bonds_accepted": 0, "angle_from_the_leaving_atom": 173}, {"atoms": "Sn6–O9", "group": "OH₂", "length_ang": 2.188, "bond_order": 0.36, "charge": -0.75, "hydrogen_bonds_accepted": 0, "angle_from_the_leaving_atom": 84}, {"atoms": "Sn6–F10", "group": "F", "length_ang": 2.05, "bond_order": 0.42, "charge": -0.68, "hydrogen_bonds_accepted": 1, "angle_from_the_leaving_atom": 85}, {"atoms": "Sn6–O14", "group": "OH", "length_ang": 2.044, "bond_order": 0.56, "charge": -0.92, "hydrogen_bonds_accepted": 1, "angle_from_the_leaving_atom": 91}]}, {"point": "held point 1", "what": "No lower saddle was found for this part, in which Sn6–O5 breaks. In its place this is the structure relaxed with O5–Sn6 held apart, from which DFT falls to the bonded side when it's let go.", "force_left_on_that_bond_eV_per_ang": 0.09, "free_energy_at_25_C_kJ_per_mol": {"ωB97M-V": -78.0, "PBE0-D3(BJ)": -63.9, "r²SCAN-D4": -93.4, "LC-ωPBE-D3(BJ)": -68.8, "ωB97M-V in C-PCM": -108.9}, "energy_without_thermal_terms_by_ωB97M-V_kJ_per_mol": -178.7, "centre": "Sn6", "centre's_charge": 1.99, "centre's_neighbours": [{"atoms": "Sn6–O5", "group": "OH(Sn), which leaves", "length_ang": 3.197, "bond_order": 0.06, "charge": -0.9, "hydrogen_bonds_accepted": 1}, {"atoms": "Sn6–O7", "group": "OH", "length_ang": 2.014, "bond_order": 0.61, "charge": -0.89, "hydrogen_bonds_accepted": 1, "angle_from_the_leaving_atom": 75}, {"atoms": "Sn6–O8", "group": "OH", "length_ang": 2.006, "bond_order": 0.64, "charge": -0.95, "hydrogen_bonds_accepted": 0, "angle_from_the_leaving_atom": 177}, {"atoms": "Sn6–O9", "group": "OH", "length_ang": 2.03, "bond_order": 0.57, "charge": -0.87, "hydrogen_bonds_accepted": 1, "angle_from_the_leaving_atom": 72}, {"atoms": "Sn6–F10", "group": "F", "length_ang": 2.046, "bond_order": 0.43, "charge": -0.66, "hydrogen_bonds_accepted": 1, "angle_from_the_leaving_atom": 87}, {"atoms": "Sn6–O14", "group": "OH", "length_ang": 2.046, "bond_order": 0.55, "charge": -0.89, "hydrogen_bonds_accepted": 1, "angle_from_the_leaving_atom": 80}]}, {"point": "the products' complex", "molecules": "SnH₈O₆ + SnH₆O₅F⁻ + 2 H₂O", "free_energy_at_25_C_kJ_per_mol": {"ωB97M-V": -111.5, "PBE0-D3(BJ)": -96.1, "r²SCAN-D4": -129.4, "LC-ωPBE-D3(BJ)": -105.8, "ωB97M-V in C-PCM": -142.7}, "energy_without_thermal_terms_by_ωB97M-V_kJ_per_mol": -205.0, "centre": "Sn6", "centre's_charge": 1.97, "centre's_neighbours": [{"atoms": "Sn6–O5", "group": "OH₂(Sn), which leaves", "length_ang": 4.032, "bond_order": 0, "charge": -0.75, "hydrogen_bonds_accepted": 0}, {"atoms": "Sn6–O7", "group": "OH", "length_ang": 2.073, "bond_order": 0.5, "charge": -0.89, "hydrogen_bonds_accepted": 1}, {"atoms": "Sn6–O8", "group": "OH", "length_ang": 2.076, "bond_order": 0.48, "charge": -0.89, "hydrogen_bonds_accepted": 1}, {"atoms": "Sn6–O9", "group": "OH₂", "length_ang": 2.194, "bond_order": 0.34, "charge": -0.76, "hydrogen_bonds_accepted": 0}, {"atoms": "Sn6–F10", "group": "F", "length_ang": 2.043, "bond_order": 0.42, "charge": -0.7, "hydrogen_bonds_accepted": 0}, {"atoms": "Sn6–O12", "group": "OH", "length_ang": 2.043, "bond_order": 0.57, "charge": -0.98, "hydrogen_bonds_accepted": 0}, {"atoms": "Sn6–O14", "group": "OH", "length_ang": 2.041, "bond_order": 0.58, "charge": -0.98, "hydrogen_bonds_accepted": 0}]}], "barrier": {"at_25_C_kJ_per_mol": {"ωB97M-V": 46.1, "PBE0-D3(BJ)": 42.4, "r²SCAN-D4": 49.2, "LC-ωPBE-D3(BJ)": 44.9, "ωB97M-V in C-PCM": 49.9}, "range_over_the_methods_kJ_per_mol": 7.5, "that_range_as_percent_of_ωB97M-V's_barrier": 16, "by_ωB97M-V_it_runs": "from intermediate 1 to held point 1", "its_parts_by_ωB97M-V_kJ_per_mol": {"energy_in_a_vacuum": 101.9, "the_continuum": -45.2, "zero_point_energy": -6.6, "thermal_enthalpy": 2.1, "minus_T_times_entropy": -6.2}, "the_same_rise_by_the_structures'_B3LYP-D4_kJ_per_mol": 43.8}, "rates": [{"celsius": 25, "barrier_by_ωB97M-V_kJ_per_mol": 46.1, "log10_of_the_rate_per_second_with_1_mol_per_L_of_etchant": {"ωB97M-V": 4.7, "PBE0-D3(BJ)": 5.4, "r²SCAN-D4": 4.2, "LC-ωPBE-D3(BJ)": 4.9, "ωB97M-V in C-PCM": 4.1}}, {"celsius": 80, "barrier_by_ωB97M-V_kJ_per_mol": 45.5, "log10_of_the_rate_per_second_with_1_mol_per_L_of_etchant": {"ωB97M-V": 6.1, "PBE0-D3(BJ)": 6.7, "r²SCAN-D4": 5.7, "LC-ωPBE-D3(BJ)": 6.3, "ωB97M-V in C-PCM": 5.6}}], "another_path": {"mechanism": "binding first: the metal takes a new group, beside its waters or in place of one, and the bond breaks afterwards", "points": ["the reactants' complex", "saddle 1", "intermediate 1", {"point": "saddle 2", "what": "Between the two ends of its descents, H22 moves from O16 to O5 and H33 moves from O8 to O16.", "unstable_mode_per_cm": "686i", "that_mode_mostly_changes": ["O16–H22", "O5–H22"], "free_energy_at_25_C_kJ_per_mol": {"ωB97M-V": -74.0, "PBE0-D3(BJ)": -65.0, "r²SCAN-D4": -103.3, "LC-ωPBE-D3(BJ)": -68.1, "ωB97M-V in C-PCM": -96.0}, "energy_without_thermal_terms_by_ωB97M-V_kJ_per_mol": -173.0, "centre": "Sn6", "centre's_charge": 1.96, "centre's_neighbours": [{"atoms": "Sn6–O5", "group": "OH₂(Sn), which leaves", "length_ang": 2.279, "bond_order": 0.29, "charge": -0.76, "hydrogen_bonds_accepted": 0}, {"atoms": "Sn6–O7", "group": "OH", "length_ang": 2.05, "bond_order": 0.54, "charge": -0.92, "hydrogen_bonds_accepted": 1, "angle_from_the_leaving_atom": 86}, {"atoms": "Sn6–O8", "group": "OH", "length_ang": 2.078, "bond_order": 0.52, "charge": -0.92, "hydrogen_bonds_accepted": 1, "angle_from_the_leaving_atom": 89}, {"atoms": "Sn6–O9", "group": "OH", "length_ang": 2.039, "bond_order": 0.59, "charge": -0.97, "hydrogen_bonds_accepted": 0, "angle_from_the_leaving_atom": 88}, {"atoms": "Sn6–F10", "group": "F", "length_ang": 2.026, "bond_order": 0.45, "charge": -0.69, "hydrogen_bonds_accepted": 0, "angle_from_the_leaving_atom": 177}, {"atoms": "Sn6–O14", "group": "OH", "length_ang": 2.078, "bond_order": 0.49, "charge": -0.88, "hydrogen_bonds_accepted": 1, "angle_from_the_leaving_atom": 84}], "other_changing_bonds": [{"atoms": "O5–H22", "length_ang": 1.196, "bond_order": 0.44}, {"atoms": "O16–H22", "length_ang": 1.232, "bond_order": 0.4}]}, {"point": "intermediate 2", "what": "an intermediate with the bond whole, and a new group other than water on the metal", "molecules": "Sn₂H₁₂O₁₀F⁻ + 3 H₂O", "free_energy_at_25_C_kJ_per_mol": {"ωB97M-V": -75.4, "PBE0-D3(BJ)": -62.0, "r²SCAN-D4": -96.3, "LC-ωPBE-D3(BJ)": -65.6, "ωB97M-V in C-PCM": -103.6}, "energy_without_thermal_terms_by_ωB97M-V_kJ_per_mol": -186.3, "centre": "Sn6", "centre's_charge": 1.97, "centre's_neighbours": [{"atoms": "Sn6–O5", "group": "OH₂(Sn), which leaves", "length_ang": 2.438, "bond_order": 0.21, "charge": -0.7, "hydrogen_bonds_accepted": 0}, {"atoms": "Sn6–O7", "group": "OH", "length_ang": 2.052, "bond_order": 0.56, "charge": -0.91, "hydrogen_bonds_accepted": 1, "angle_from_the_leaving_atom": 85}, {"atoms": "Sn6–O8", "group": "OH", "length_ang": 2.047, "bond_order": 0.56, "charge": -0.91, "hydrogen_bonds_accepted": 1, "angle_from_the_leaving_atom": 86}, {"atoms": "Sn6–O9", "group": "OH", "length_ang": 2.037, "bond_order": 0.57, "charge": -0.92, "hydrogen_bonds_accepted": 1, "angle_from_the_leaving_atom": 83}, {"atoms": "Sn6–F10", "group": "F", "length_ang": 2.019, "bond_order": 0.46, "charge": -0.69, "hydrogen_bonds_accepted": 0, "angle_from_the_leaving_atom": 179}, {"atoms": "Sn6–O14", "group": "OH", "length_ang": 2.059, "bond_order": 0.53, "charge": -0.89, "hydrogen_bonds_accepted": 1, "angle_from_the_leaving_atom": 86}]}, {"point": "held point 2", "what": "No lower saddle was found for this part, in which Sn6–O5 breaks. In its place this is the structure relaxed with O5–Sn6 held apart, from which DFT falls to the bonded side when it's let go.", "force_left_on_that_bond_eV_per_ang": 0.07, "free_energy_at_25_C_kJ_per_mol": {"ωB97M-V": -71.3, "PBE0-D3(BJ)": -55.6, "r²SCAN-D4": -85.9, "LC-ωPBE-D3(BJ)": -60.6, "ωB97M-V in C-PCM": -97.0}, "energy_without_thermal_terms_by_ωB97M-V_kJ_per_mol": -177.8, "centre": "Sn6", "centre's_charge": 1.99, "centre's_neighbours": [{"atoms": "Sn6–O5", "group": "OH₂(Sn), which leaves", "length_ang": 3.198, "bond_order": 0.04, "charge": -0.72, "hydrogen_bonds_accepted": 0}, {"atoms": "Sn6–O7", "group": "OH", "length_ang": 2.014, "bond_order": 0.61, "charge": -0.89, "hydrogen_bonds_accepted": 1, "angle_from_the_leaving_atom": 73}, {"atoms": "Sn6–O8", "group": "OH", "length_ang": 2.005, "bond_order": 0.65, "charge": -0.95, "hydrogen_bonds_accepted": 0, "angle_from_the_leaving_atom": 171}, {"atoms": "Sn6–O9", "group": "OH", "length_ang": 2.017, "bond_order": 0.61, "charge": -0.9, "hydrogen_bonds_accepted": 1, "angle_from_the_leaving_atom": 72}, {"atoms": "Sn6–F10", "group": "F", "length_ang": 2.058, "bond_order": 0.41, "charge": -0.66, "hydrogen_bonds_accepted": 1, "angle_from_the_leaving_atom": 80}, {"atoms": "Sn6–O14", "group": "OH", "length_ang": 2.048, "bond_order": 0.55, "charge": -0.9, "hydrogen_bonds_accepted": 1, "angle_from_the_leaving_atom": 86}]}, "the products' complex"], "barrier_at_25_C_kJ_per_mol": {"ωB97M-V": 52.7, "PBE0-D3(BJ)": 50.8, "r²SCAN-D4": 56.7, "LC-ωPBE-D3(BJ)": 53.1, "ωB97M-V in C-PCM": 62.8}}, "other_minima": [{"point": "intermediate 3", "what": "an intermediate with the bond whole, and a new group other than water on the metal", "molecules": "Sn₂H₁₂O₁₀F⁻ + 3 H₂O", "free_energy_at_25_C_kJ_per_mol": {"ωB97M-V": -99.9, "PBE0-D3(BJ)": -83.0, "r²SCAN-D4": -119.7, "LC-ωPBE-D3(BJ)": -92.1, "ωB97M-V in C-PCM": -132.4}, "energy_without_thermal_terms_by_ωB97M-V_kJ_per_mol": -204.6, "centre": "Sn6", "centre's_charge": 1.96, "centre's_neighbours": [{"atoms": "Sn6–O5", "group": "O(Sn), which leaves", "length_ang": 1.987, "bond_order": 0.65, "charge": -1.03, "hydrogen_bonds_accepted": 1}, {"atoms": "Sn6–O7", "group": "OH₂", "length_ang": 2.228, "bond_order": 0.32, "charge": -0.74, "hydrogen_bonds_accepted": 0, "angle_from_the_leaving_atom": 86}, {"atoms": "Sn6–O8", "group": "OH", "length_ang": 2.029, "bond_order": 0.6, "charge": -0.96, "hydrogen_bonds_accepted": 0, "angle_from_the_leaving_atom": 172}, {"atoms": "Sn6–O9", "group": "OH", "length_ang": 2.052, "bond_order": 0.54, "charge": -0.92, "hydrogen_bonds_accepted": 1, "angle_from_the_leaving_atom": 91}, {"atoms": "Sn6–F10", "group": "F", "length_ang": 2.027, "bond_order": 0.45, "charge": -0.69, "hydrogen_bonds_accepted": 0, "angle_from_the_leaving_atom": 92}, {"atoms": "Sn6–O14", "group": "OH₂", "length_ang": 2.209, "bond_order": 0.33, "charge": -0.76, "hydrogen_bonds_accepted": 0, "angle_from_the_leaving_atom": 93}]}], "ways_into_side_wells": [{"from": "intermediate 1", "to": "intermediate 3", "point": "saddle 3", "what": "Between the two ends of its descents, H21 moves from O5 to O15 and H31 moves from O15 to O1.", "unstable_mode_per_cm": "1178i", "that_mode_mostly_changes": ["O15–H31", "O1–H31", "O5–H21", "O15–H21"], "free_energy_at_25_C_kJ_per_mol": {"ωB97M-V": -87.0, "PBE0-D3(BJ)": -75.0, "r²SCAN-D4": -117.1, "LC-ωPBE-D3(BJ)": -84.8, "ωB97M-V in C-PCM": -114.0}, "energy_without_thermal_terms_by_ωB97M-V_kJ_per_mol": -178.7, "centre": "Sn6", "centre's_charge": 1.96, "centre's_neighbours": [{"atoms": "Sn6–O5", "group": "O(Sn), which leaves", "length_ang": 2.031, "bond_order": 0.53, "charge": -0.97, "hydrogen_bonds_accepted": 1}, {"atoms": "Sn6–O8", "group": "OH", "length_ang": 2.036, "bond_order": 0.59, "charge": -0.97, "hydrogen_bonds_accepted": 0, "angle_from_the_leaving_atom": 175}, {"atoms": "Sn6–O9", "group": "OH", "length_ang": 2.057, "bond_order": 0.55, "charge": -0.93, "hydrogen_bonds_accepted": 1, "angle_from_the_leaving_atom": 91}, {"atoms": "Sn6–F10", "group": "F", "length_ang": 2.045, "bond_order": 0.42, "charge": -0.67, "hydrogen_bonds_accepted": 1, "angle_from_the_leaving_atom": 88}, {"atoms": "Sn6–O12", "group": "OH₂", "length_ang": 2.248, "bond_order": 0.3, "charge": -0.73, "hydrogen_bonds_accepted": 0, "angle_from_the_leaving_atom": 88}, {"atoms": "Sn6–O14", "group": "OH", "length_ang": 2.078, "bond_order": 0.5, "charge": -0.89, "hydrogen_bonds_accepted": 1, "angle_from_the_leaving_atom": 88}], "other_changing_bonds": [{"atoms": "O1–H31", "length_ang": 1.214, "bond_order": 0.42}, {"atoms": "O5–H21", "length_ang": 1.281, "bond_order": 0.36}, {"atoms": "O15–H21", "length_ang": 1.151, "bond_order": 0.48}, {"atoms": "O15–H31", "length_ang": 1.213, "bond_order": 0.42}]}], "net_reaction": {"about": "That bond's reaction with the neutral reagent, between separate molecules in the continuum with no explicit water, each at 1 mol/L but for water, which is pure. Against eight measured equilibria, ωB97M-V's net reactions are 28 kJ/mol (109%) too favourable for the four in which HF replaces a borate's OH, and 6 (47%) off on average for the rest. Against the NBS tables (Wagman et al., J. Phys. Chem. Ref. Data 11, Suppl. 2, 1982), ωB97M-V in SMD hydrates a lone HF 14 kJ/mol (43%) too weakly, and a water 4 kJ/mol (16%) too strongly, which by itself makes the side with HF too high.", "smiles": "F + [OH][Sn]([OH])([OH])[O][Sn]([OH])([OH])[OH] >> [OH][Sn]([OH])([OH])[F] + [OH][Sn]([OH])([OH])[OH]", "free_energy_at_25_C_kJ_per_mol": {"ωB97M-V": -36.4, "PBE0-D3(BJ)": -34.4, "r²SCAN-D4": -37.4, "LC-ωPBE-D3(BJ)": -36.9, "CCSD(T)": -28.8, "ωB97M-V in C-PCM": -29.8}, "energy_without_thermal_terms_by_ωB97M-V_kJ_per_mol": -13.9}, "other_saddles_or_held_points": {"about": "These are the structures' own B3LYP-D4 energies, with no thermal terms, above the reactants' complex. None is on the paths above.", "list": [{"between": ["the reactants' complex", "intermediate 3"], "is_a_saddle": true, "energy_kJ_per_mol": 47.8, "changing_bonds_ang": ["Sn–F 2.94"]}]}, "starts_in_the_search": 11055, "doubts": ["Some of these results are doubtful; see the notes after them."], "series": ["M(OH)₃–OM(OH)₃, in which what changes is the element M", "Sn(OH)₃ bound to a metal through O, in which what changes is the group that leaves", "Sn(OH)₃–OSn(OH)₃ with each etchant"], "structures_ang": {"the separate cluster": ["O -0.421 2.334 -2.634", "Sn 0.180 0.632 -1.827", "O -1.184 -0.805 -1.900", "O 1.748 0.266 -2.974", "O 0.705 0.895 0.064", "Sn 0.072 -0.106 1.635", "O -0.636 1.274 2.857", "O -1.339 -1.302 0.886", "O 1.493 -1.067 2.622", "H -1.204 2.687 -2.177", "H -1.347 -1.128 -0.982", "H 2.152 -0.593 -2.761", "H -0.697 0.946 3.771", "H -1.331 -2.187 1.290", "H 1.810 -1.846 2.132"], "the reactants' complex": ["O 3.828 -2.021 1.047", "Sn 1.928 -1.566 0.474", "O 2.177 0.465 0.767", "O 1.766 -3.493 -0.154", "O -0.015 -1.208 -0.398", "Sn -0.939 0.441 -1.343", "O 0.745 0.548 -2.519", "O -1.932 2.139 -1.867", "O -2.464 0.077 0.212", "F -1.108 2.413 2.113", "O 0.910 -1.726 2.247", "O -1.335 -0.203 2.550", "O 2.590 -1.018 -1.611", "O -1.999 -0.752 -2.595", "O 0.066 1.711 0.053", "O -3.259 2.639 0.573", "H 4.261 -1.240 1.424", "H 2.929 0.803 0.256", "H 0.919 -3.640 -0.600", "H 1.062 1.460 -2.618", "H -0.668 -1.836 -0.048", "H -2.965 0.922 0.377", "H -2.564 1.958 -2.581", "H 1.515 -1.731 3.004", "H -1.137 0.766 2.536", "H -2.042 -0.141 1.111", "H 2.651 -1.793 -2.194", "H 1.902 -0.388 -2.034", "H -2.489 2.672 1.199", "H -1.510 -1.567 -2.787", "H 0.933 1.268 0.364", "H -0.437 2.011 0.902", "H -2.850 2.717 -0.318", "H -0.471 -0.684 2.458"], "saddle 1": ["O -1.588 -1.815 0.642", "Sn -0.881 -0.890 -1.046", "O 0.469 -2.389 -1.440", "O -0.014 0.292 -2.713", "O 0.596 0.192 -0.010", "Sn 1.009 2.262 0.349", "O 0.679 2.510 -1.652", "O 1.219 4.263 0.666", "O -0.138 2.205 1.983", "F -1.850 3.020 -0.719", "O -2.273 -1.577 -2.369", "O 1.218 -3.621 0.821", "O -0.971 -0.371 2.796", "O 2.956 1.843 0.617", "O 1.588 -1.201 2.074", "O -2.202 0.689 -0.653", "H -1.143 -2.664 0.786", "H 1.223 -2.052 -1.947", "H -0.647 0.449 -3.434", "H 0.288 1.212 -2.366", "H 0.989 -0.354 0.727", "H -0.438 1.295 2.204", "H -3.075 0.508 -1.033", "H -1.986 -2.427 -2.736", "H 2.002 -4.168 0.668", "H 0.998 -3.211 -0.061", "H -1.296 -0.916 2.023", "H -1.622 -0.483 3.504", "H -0.143 3.032 -1.724", "H 3.123 0.892 0.526", "H 1.492 -2.121 1.727", "H 0.770 -1.029 2.585", "H -2.007 1.943 -0.702", "H 1.654 4.682 -0.093"], "intermediate 1": ["O -1.238 -2.656 0.055", "Sn 0.476 -1.684 -0.543", "O 1.637 -2.176 1.073", "O -0.753 -0.646 -2.105", "O -0.142 -0.010 0.638", "Sn 0.223 2.074 0.454", "O -0.249 1.837 -1.536", "O 0.803 4.016 0.311", "O 2.287 1.452 0.074", "F 0.770 1.973 2.427", "O 0.810 -3.266 -1.784", "O 2.765 0.000 2.291", "O 2.029 -0.593 -1.383", "O -1.718 2.506 0.924", "O -3.201 -1.277 -1.061", "O -2.823 0.084 1.411", "H -1.343 -2.606 1.018", "H 2.267 -2.882 0.858", "H -0.583 0.349 -1.973", "H -1.718 -0.785 -1.931", "H -1.057 -0.152 0.982", "H 2.637 1.001 0.895", "H -2.590 1.032 1.236", "H 1.584 -3.088 -2.340", "H 2.358 -0.815 1.892", "H 2.014 0.502 2.663", "H 1.854 -0.381 -2.313", "H 2.252 0.673 -0.605", "H 0.320 2.357 -2.123", "H -1.768 3.071 1.712", "H -3.912 -1.789 -1.475", "H -2.595 -1.937 -0.615", "H -3.168 -0.262 0.563", "H 1.771 4.081 0.310"], "held point 1": ["O -1.222 -2.930 -0.060", "Sn 0.466 -1.882 -0.627", "O 1.889 -2.990 0.315", "O -0.873 -0.465 -1.734", "O 0.346 -0.590 0.932", "Sn 0.559 2.570 0.497", "O -1.190 2.286 1.454", "O 0.807 4.542 0.228", "O 2.281 1.717 -0.158", "F 1.458 2.664 2.333", "O 0.722 -2.854 -2.399", "O 2.113 0.004 2.890", "O 2.056 -0.522 -1.369", "O -0.380 2.045 -1.243", "O -3.215 -1.297 -0.632", "O -2.335 -0.152 1.789", "H -1.233 -3.798 -0.493", "H 2.253 -3.659 -0.285", "H -0.689 0.509 -1.515", "H -1.818 -0.632 -1.492", "H -0.572 -0.552 1.279", "H 2.917 1.617 0.570", "H -2.021 0.767 1.608", "H 0.024 -2.605 -3.023", "H 2.002 0.974 2.861", "H 1.494 -0.300 2.177", "H 2.011 -0.343 -2.322", "H 2.140 0.381 -0.894", "H -1.083 2.524 2.390", "H 0.159 2.303 -2.009", "H -4.012 -1.662 -1.043", "H -2.615 -2.069 -0.419", "H -2.801 -0.438 0.978", "H 0.360 4.839 -0.581"], "the products' complex": ["O -1.520 -3.539 -0.299", "Sn -0.034 -2.232 -0.783", "O 1.434 -3.108 0.375", "O -1.597 -0.998 -1.727", "O -0.570 -1.062 0.995", "Sn -0.717 2.722 -0.387", "O -1.579 1.264 0.809", "O -1.223 1.473 -1.965", "O 1.189 1.642 -0.265", "F -0.027 3.636 1.304", "O 0.345 -3.162 -2.555", "O -2.398 3.881 -0.460", "O 1.270 -0.726 -1.259", "O 0.212 4.077 -1.598", "O 1.741 -1.481 2.443", "O 2.201 1.205 2.166", "H -1.851 -3.355 0.593", "H 1.147 -3.985 0.673", "H -1.424 0.031 -1.811", "H -2.475 -1.113 -1.330", "H -0.946 -0.105 0.897", "H 1.547 1.523 0.662", "H 1.663 1.639 2.846", "H -0.284 -3.884 -2.704", "H 1.750 -2.181 1.725", "H -3.124 3.445 0.011", "H 1.451 -0.707 -2.212", "H 1.183 0.711 -0.681", "H -1.699 1.594 1.712", "H 1.155 3.867 -1.668", "H 0.156 -1.047 1.662", "H 1.685 -1.950 3.288", "H 2.066 0.238 2.312", "H -0.724 1.687 -2.768"], "saddle 2": ["O -0.446 0.701 2.844", "Sn 0.399 -0.785 1.743", "O 2.235 0.101 1.975", "O -1.312 -1.578 0.982", "O 0.235 0.604 -0.104", "Sn 0.185 0.023 -2.307", "O -1.057 -1.506 -1.736", "O -1.517 1.189 -2.555", "O 1.392 1.623 -2.681", "F 0.232 -0.536 -4.254", "O 0.621 -2.184 3.208", "O 2.494 2.028 0.172", "O 1.499 -2.204 0.448", "O 1.809 -1.178 -1.816", "O -3.410 0.029 1.141", "O -1.853 1.824 -0.041", "H -1.375 0.821 2.595", "H 2.936 -0.568 1.932", "H -1.248 -1.598 -0.009", "H -1.947 -1.356 -2.090", "H 0.976 1.266 -0.015", "H -0.776 1.229 0.028", "H -1.301 1.983 -3.069", "H 0.420 -1.795 4.073", "H 2.441 2.899 0.592", "H 2.573 1.369 0.920", "H 1.012 -3.038 0.340", "H 1.649 -1.825 -0.516", "H -2.522 1.229 0.412", "H 1.967 -1.849 -2.498", "H -2.650 -0.627 1.167", "H -3.646 0.198 2.065", "H -1.969 1.697 -1.033", "H 1.957 1.814 -1.913"], "intermediate 2": ["O 1.523 -2.192 0.838", "Sn 0.083 -1.165 1.791", "O -1.320 -1.875 0.240", "O -1.520 -0.078 2.478", "O 0.321 0.525 0.146", "Sn 0.929 0.133 -2.182", "O 1.961 1.900 -2.029", "O -0.773 1.167 -2.657", "O 2.507 -0.857 -1.358", "F 1.469 -0.215 -4.097", "O -0.322 -2.768 2.970", "O 2.194 2.312 0.589", "O -3.398 -0.142 0.646", "O -0.195 -1.587 -2.051", "O 1.320 -0.037 2.961", "O -1.823 1.937 -0.318", "H 1.904 -1.691 0.077", "H -0.909 -1.773 -0.692", "H -1.238 0.808 2.756", "H 1.473 2.621 -2.456", "H 1.031 1.167 0.471", "H -0.532 1.080 0.103", "H -1.403 0.578 -3.102", "H -0.978 -2.534 3.644", "H 3.027 1.946 0.921", "H 2.265 2.288 -0.405", "H -4.301 -0.332 0.940", "H -2.172 -1.373 0.235", "H -2.554 1.322 -0.097", "H 0.371 -2.370 -2.145", "H 2.245 -0.242 2.752", "H -2.835 -0.050 1.469", "H -1.592 1.744 -1.266", "H 3.239 -0.248 -1.172"], "held point 2": ["O -0.840 -3.021 0.245", "Sn 0.598 -1.985 -0.806", "O 2.092 -2.801 0.327", "O -1.104 -0.833 -1.659", "O 0.361 -0.378 0.760", "Sn 0.188 2.583 -0.436", "O -1.573 2.189 0.459", "O 0.211 4.529 -0.917", "O 1.996 1.814 -0.894", "F 0.937 2.984 1.439", "O 0.492 -3.346 -2.326", "O 2.288 0.764 2.196", "O 1.859 -0.778 -1.811", "O -0.586 1.714 -2.122", "O -1.726 -1.458 2.153", "O -2.996 -0.088 0.080", "H -1.559 -3.301 -0.342", "H 1.742 -3.525 0.869", "H 0.046 1.773 -2.856", "H -1.721 -1.822 3.051", "H -0.351 -0.601 1.410", "H 2.625 1.915 -0.162", "H -2.786 -0.582 0.899", "H 1.021 -3.049 -3.082", "H 2.241 0.567 3.144", "H -2.526 0.776 0.210", "H 1.897 0.135 -1.442", "H 1.866 1.645 2.088", "H -1.515 2.371 1.410", "H -0.848 0.113 -1.902", "H 1.150 -0.080 1.295", "H -1.461 -2.199 1.532", "H -1.857 -0.692 -1.011", "H -0.162 4.667 -1.802"], "intermediate 3": ["O -2.213 -1.898 -0.236", "Sn -0.655 -0.913 -1.191", "O 0.836 -2.235 -0.135", "O -1.829 0.496 -2.201", "O -0.412 0.317 0.404", "Sn 0.182 2.203 0.593", "O -1.356 2.663 -0.952", "O 0.678 4.170 0.517", "O 1.679 1.631 1.875", "F -1.204 2.579 2.024", "O -0.709 -2.349 -2.648", "O 2.648 -0.777 1.176", "O 1.060 -0.165 -2.121", "O 1.535 2.074 -1.148", "O -0.947 -3.509 1.463", "O -0.613 -0.920 2.788", "H 1.499 -1.687 0.383", "H 0.372 -2.819 0.516", "H -2.768 0.255 -2.186", "H -1.604 1.825 -1.510", "H -1.175 -4.450 1.420", "H 2.316 2.345 2.028", "H -0.718 -1.859 2.557", "H -1.546 -2.835 -2.598", "H 2.324 0.134 1.426", "H -0.534 -0.463 1.906", "H 0.966 -0.164 -3.086", "H 2.471 2.143 -0.902", "H -1.101 3.366 -1.572", "H 1.403 1.141 -1.619", "H -2.664 -1.281 0.362", "H -1.564 -3.033 0.836", "H 3.399 -0.624 0.583", "H 0.245 4.640 1.246"], "saddle 3": ["O -1.541 -2.121 1.280", "Sn -0.834 -1.422 -0.627", "O 1.119 -2.044 -0.314", "O -2.672 -0.581 -0.998", "O -0.258 0.300 0.323", "Sn 1.153 1.726 0.010", "O -2.810 2.097 -0.182", "O 2.588 3.087 -0.474", "O 1.913 1.442 1.900", "F -0.243 3.111 0.575", "O -1.209 -3.185 -1.570", "O 2.567 0.081 -0.580", "O -0.191 -0.530 -2.547", "O 0.528 1.810 -1.969", "O -1.296 -0.047 2.472", "O 1.952 -1.333 2.316", "H -0.986 -2.824 1.652", "H 1.342 -2.870 -0.770", "H -3.384 -1.110 -0.607", "H -2.713 1.149 -0.438", "H -0.777 0.268 1.494", "H 1.303 1.803 2.563", "H 1.649 -1.673 1.449", "H -2.132 -3.214 -1.866", "H 2.909 0.185 -1.483", "H 2.086 -0.816 -0.551", "H -0.900 -0.523 -3.211", "H 0.108 0.459 -2.411", "H -1.915 2.385 0.083", "H 1.205 2.203 -2.542", "H -1.487 -1.151 2.007", "H -2.147 0.416 2.511", "H 1.939 -0.354 2.201", "H 3.136 3.273 0.304"]}, "notes_on_the_results": {"doubts": ["The highest point of the climb is held point 1, and no saddle, so the barrier is only a rough one."]}, "run_times": ["search by a learned potential (OrbMol-v2) plus a model of solvation (34 atoms): 973 s on 32 vCPUs (AMD EPYC).", "convergence of saddles, with the descents to their ends, by B3LYP-D4 in C-PCM water, in PySCF, 13 runs (34 atoms): 663 to 2,434 s each on 16 vCPUs (AMD EPYC, Intel Xeon).", "relaxation of the lowest candidates by B3LYP-D4 in C-PCM water, in PySCF, 8 runs (34 atoms): 632 to 1,028 s each on 16 vCPUs (AMD EPYC, Intel Xeon).", "search by a learned potential (OrbMol-v2) plus a model of solvation, 6 runs (15 to 34 atoms): 139 to 2,241 s each on 16 vCPUs (AMD EPYC, Intel Xeon).", "vibrations by B3LYP-D4 in C-PCM water, in PySCF, 13 runs (34 atoms): 1,352 to 4,004 s each on 32 vCPUs (AMD EPYC, Intel Xeon).", "def2-TZVPD single points in PySCF, in four functionals in SMD water, and in ωB97M-V also in C-PCM and a vacuum, 19 runs (34 atoms): 1,172 to 2,159 s each on 8 vCPUs (AMD EPYC, Intel Xeon).", "relaxed scan of a bond by B3LYP-D4 in C-PCM water, in PySCF (34 atoms): 832 s on 16 vCPUs (AMD EPYC).", "relaxation of the lowest candidates by B3LYP-D4 in C-PCM water, in PySCF (15 atoms): 288 s on 8 vCPUs (AMD EPYC).", "vibrations by B3LYP-D4 in C-PCM water, in PySCF, 2 runs (15 to 19 atoms): 254 to 385 s each on 16 vCPUs (AMD EPYC).", "relaxation of the lowest candidates by B3LYP-D4 in C-PCM water, in PySCF, 4 runs (2 to 19 atoms): 12 to 289 s each on 4 vCPUs (AMD EPYC).", "search by a learned potential (OrbMol-v2) plus a model of solvation, 3 runs (2 to 9 atoms): 11 to 213 s each on 4 vCPUs (AMD EPYC).", "vibrations by B3LYP-D4 in C-PCM water, in PySCF, 3 runs (2 to 9 atoms): 7 to 149 s each on 4 vCPUs (AMD EPYC, Intel Xeon).", "def2-TZVPD single points in PySCF, in four functionals in SMD water, and in ωB97M-V also in C-PCM and a vacuum, 5 runs (2 to 19 atoms): 11 to 378 s each on 4 vCPUs (AMD EPYC)."]}